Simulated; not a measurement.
{"formula": "Ba4CaS5", "space_group": "R-3m", "property": "large polarons", "method": {"name": "r²SCAN+rVV10, by Fröhlich's model and Feynman's solution of it, from the band masses, the Born charges and the vibrations at Γ, with the response to a field in r²SCAN", "program": "dft", "known_error": "In our tests on six simple semiconductors and halides, the electrons' coupling lay within 20% of the value that follows from measurements in five (listed by Devreese, arXiv:cond-mat/0004497) and was half of it in CuCl (whose measured phonon we took from memory), and holes, edges of d or f bands and compounds of Pb, Bi or Po weren't tested."}, "notes": ["Masses are in electron masses, at the polar phonons' energy from each band edge, and α is the Fröhlich coupling. The model leaves out short-range forces, which can trap a carrier whatever its α.", "Here k is in the reciprocal vectors of the cell that is given.", "The remaining notes are on the crystal's structure and ground state.", "The gap in r²SCAN+rVV10 is typically 20 to 30% too narrow, by our tests."], "values": {"electron_frohlich_coupling": 1.99, "electron_polaron_binding_meV": 69, "electron_polaron_mass_m_e": 0.69, "hole_frohlich_coupling": 2.84, "hole_polaron_binding_meV": 100, "hole_polaron_mass_m_e": 2.3, "mean_longitudinal_polar_phonon_meV": 34}, "structure": {"cell": {"a": 4.413, "c": 54.338}, "sites": [["Ba", "6c", 0, 0, 0.2014], ["Ba", "6c", 0, 0, 0.3959], ["Ca", "3a", 0, 0, 0], ["S", "3b", 0, 0, 0.5], ["S", "6c", 0, 0, 0.0973], ["S", "6c", 0, 0, 0.3054]], "relaxed_in": "r²SCAN+rVV10", "starting_structure": "a calculated one from the Alexandria database"}, "ground_state": {"method": "r²SCAN+rVV10", "program": "dft", "energy_above_hull_meV_per_atom": 33, "magnetic_order": "none"}, "notes_on_the_results": {"notes": ["ε∞ is 4.50 and ε₀ is 12.5, and 1/ε∞ − 1/ε₀, as a mean over directions, is 0.142. The longitudinal polar modes that screen most lie at about 34 meV.", "Electrons, at the zone-boundary point k = (0, 0.5, 1): the conductivity mass is 0.45, and α uses ⟨√m⟩² = 0.48. Summed over the polar modes, α is 1.99, and with a mean phonon of 34 meV the length √(ħ/2mω) is 15.3 Å. The polaron is bound by 69.1 meV, and its mass is 0.69. With the band's anisotropy, the coupling adds to the polaron's mass, to first order, as α = 2.21 would in a round band. By direction and band, the masses run from about 0.33 to 1.3 or more, so one mass stands for them only roughly.", "Holes, at Γ: the conductivity mass is 1.2, and α uses ⟨√m⟩² = 0.98. Summed over the polar modes, α is 2.84, and with a mean phonon of 34 meV the length √(ħ/2mω) is 10.7 Å. The polaron is bound by 99.7 meV, and its mass is 2.3. By direction and band, the masses run from about 0.45 to 2.0 or more, so one mass stands for them only roughly. The band is no ellipsoid, and by a rough estimate its warping could change the polaron's mass by a tenth to a fifth.", "Each band within 0.12 eV of an edge is calculated out to 0.4 Å⁻¹ from it, and interpolated smoothly between the calculated directions. The conductivity mass is from the carriers' mean squared speed in those bands, by Boltzmann's weights. Their kT is set to two fifths of the phonons' energy, so that a parabolic band's current would be carried at that energy.", "For the coupling and the range of masses, a band is taken as a parabola in each direction, which understates α and the polaron's mass where it flattens further out. Where it doesn't reach the phonons' energy, the parabola is fitted where it comes nearest to that, and is rough. In the coupling, a split-off band counts by its Boltzmann factor at 300 K, or is left out if it's over 0.04 eV away and flat in some direction. A polaron's mass is the conductivity mass times the factor that Feynman's whole solution gives for the ellipsoid that best fits its band."]}, "run_times": {"this_property": ["r²SCAN+rVV10 finite-difference Γ-point phonons with their ground state (10 atoms, 64 k-points): 40 s on 16 vCPUs (Intel Xeon).", "r²SCAN DFPT permittivity and Born charges with their ground state (10 atoms, 64 k-points, further k-points of its own for the field's response): 22 s on 16 vCPUs (Intel Xeon).", "r²SCAN+rVV10 single point with band energies, 2 runs (10 atoms, 25 k-points): 6 s (bands at 98 k-points) and 6 s (bands at 56 k-points) on 16 vCPUs.", "Together these used 20 vCPU-minutes."]}}